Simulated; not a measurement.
{"series": "Fe on Al's site in Al2O3, at each charge, as a scatterer of heat", "what_changes": "the charge", "about": "These values are gathered from the members' own records, and the series may have further members that aren't given here. A pair of members is compared in the methods that have both. The methods disagree on it if two put it in opposite orders, each by more than any stated margin, and it's otherwise too close to tell if one is within that margin. Signs are counted likewise. A percentage is null where the mean size is within the margin. Agreement between methods doesn't show that they're right.", "quantities": [{"quantity": "the thermal resistivity that 1e20 defects per cm³ add at 300 K, in m K/kW", "methods_and_checks": ["Each value is from VASP's force constants in that method, our T-matrix for one defect, and phono3py's Boltzmann equation, with our own sum over the three lowest branches. HSE06 and PBEsol take part of their force constants from r²SCAN, so the three aren't independent. Scattering by free carriers is left out, and for dopants that give them the measured added resistivity is typically four times r²SCAN's. For other impurities r²SCAN's is typically off by a factor of 1.6, either way. Both missed our pass mark of 1.5. Defects nearly always lower the conductivity, so the tally of signs says little here."], "members": [{"member": "a charge of +2", "r²SCAN": 4.45, "HSE06": 4.58, "PBEsol": 4.77}, {"member": "a charge of +1", "r²SCAN": 2.88, "HSE06": 3.56}, {"member": "a charge of 0", "r²SCAN": 3.61, "HSE06": 3.32, "PBEsol": 4.17}], "agreement": {"all methods": {"on_each_member's_sign": {"agree": 3, "disagree": 0}, "on_each_pair's_order": {"agree": 2, "disagree": 1}}, "HSE06 against r²SCAN": {"on_each_member's_sign": {"agree": 3, "disagree": 0}, "on_each_pair's_order": {"agree": 2, "disagree": 1}, "mean_difference": 0.173, "mean_absolute_difference_as_percent_of_the_mean_size": 10.1, "mean_absolute_difference_in_changes_between_members_as_percent_of_their_mean_size": 61.8}, "PBEsol against r²SCAN": {"on_each_member's_sign": {"agree": 2, "disagree": 0}, "on_each_pair's_order": {"agree": 1, "disagree": 0}, "mean_difference": 0.44, "mean_absolute_difference_as_percent_of_the_mean_size": 10.9, "mean_absolute_difference_in_changes_between_members_as_percent_of_their_mean_size": 28.6}}}, {"quantity": "the fall in the conductivity, as a mean over directions, at 300 K with 1e20 defects per cm³, in per cent", "methods_and_checks": ["Each value is from VASP's force constants in that method, our T-matrix for one defect, and phono3py's Boltzmann equation, with our own sum over the three lowest branches. HSE06 and PBEsol take part of their force constants from r²SCAN, so the three aren't independent. Scattering by free carriers is left out, and for dopants that give them the measured added resistivity is typically four times r²SCAN's. For other impurities r²SCAN's is typically off by a factor of 1.6, either way. Both missed our pass mark of 1.5. Defects nearly always lower the conductivity, so the tally of signs says little here."], "members": [{"member": "a charge of +2", "r²SCAN": 14.7, "HSE06": 14.4, "PBEsol": 14.6}, {"member": "a charge of +1", "r²SCAN": 10.1, "HSE06": 11.5}, {"member": "a charge of 0", "r²SCAN": 12.3, "HSE06": 10.9, "PBEsol": 13.0}], "agreement": {"margin": 1.0, "all methods": {"on_each_member's_sign": {"agree": 3, "disagree": 0}, "on_each_pair's_order": {"agree": 2, "disagree": 0, "too_close_to_tell": 1}}, "HSE06 against r²SCAN": {"on_each_member's_sign": {"agree": 3, "disagree": 0}, "on_each_pair's_order": {"agree": 2, "disagree": 0, "too_close_to_tell": 1}, "mean_difference": -0.1, "mean_absolute_difference_as_percent_of_the_mean_size": 8.4, "mean_absolute_difference_in_changes_between_members_as_percent_of_their_mean_size": 60.9}, "PBEsol against r²SCAN": {"on_each_member's_sign": {"agree": 2, "disagree": 0}, "on_each_pair's_order": {"agree": 1, "disagree": 0}, "mean_difference": 0.3, "mean_absolute_difference_as_percent_of_the_mean_size": 3.0, "mean_absolute_difference_in_changes_between_members_as_percent_of_their_mean_size": 33.3}}}, {"quantity": "the guest's mean stiffness against being moved alone, as a change in per cent from that of the atom that it replaces", "methods_and_checks": ["Each value is from VASP's force constants in that method, our T-matrix for one defect, and phono3py's Boltzmann equation, with our own sum over the three lowest branches. HSE06 and PBEsol take part of their force constants from r²SCAN, so the three aren't independent. Scattering by free carriers is left out, and for dopants that give them the measured added resistivity is typically four times r²SCAN's. For other impurities r²SCAN's is typically off by a factor of 1.6, either way. Both missed our pass mark of 1.5."], "members": [{"member": "a charge of +2", "r²SCAN": 57.0, "HSE06": 59.0, "PBEsol": 60.0}, {"member": "a charge of +1", "r²SCAN": 49.0, "HSE06": 56.0}, {"member": "a charge of 0", "r²SCAN": -4.0, "HSE06": 0.0, "PBEsol": -10.0}], "agreement": {"margin": 2.0, "all methods": {"on_each_member's_sign": {"agree": 2, "disagree": 0, "too_close_to_tell": 1}, "on_each_pair's_order": {"agree": 3, "disagree": 0}}, "HSE06 against r²SCAN": {"on_each_member's_sign": {"agree": 2, "disagree": 0, "too_close_to_tell": 1}, "on_each_pair's_order": {"agree": 3, "disagree": 0}, "mean_difference": 4.33, "mean_absolute_difference_as_percent_of_the_mean_size": 11.8, "mean_absolute_difference_in_changes_between_members_as_percent_of_their_mean_size": 8.2}, "PBEsol against r²SCAN": {"on_each_member's_sign": {"agree": 2, "disagree": 0}, "on_each_pair's_order": {"agree": 1, "disagree": 0}, "mean_difference": -1.5, "mean_absolute_difference_as_percent_of_the_mean_size": 14.8, "mean_absolute_difference_in_changes_between_members_as_percent_of_their_mean_size": 14.8}}}]}